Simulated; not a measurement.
{"formula": "CuPtPS2", "space_group": "Cmc2_1", "property": "elastic stiffness", "method": {"name": "r²SCAN, from the stresses under strains of about 1% with the atoms relaxed, at 0 K", "program": "dft", "known_error": "In our tests of r²SCAN on semiconductors and insulators without moments, the bulk modulus was typically 6% from the measured one (167 crystals), and the shear modulus 4%, mostly too high (57)."}, "notes": ["The constants are the independent ones, in Voigt's notation, with x along a and y in the plane of a and b.", "The first three moduli are a polycrystal's, as Hill's means of Reuss's and Voigt's bounds, and they give the sound speeds and the Debye temperature. The hydrostatic bulk modulus is a single crystal's, in the limit of zero pressure. The minimum conductivity is Cahill's estimate of what vibrations alone would carry in the same solid fully disordered, at high temperature, and isn't the crystal's.", "An elastically stable crystal can still have unstable vibrations.", "The values leave out spin–orbit coupling.", "The remaining notes are on the crystal's structure and ground state.", "r²SCAN puts Cu's and Ag's filled d levels too high, so such a compound's gap is typically 0.6 to 1.1 eV too narrow, and can close."], "values": {"bulk_modulus_GPa": 129, "shear_modulus_GPa": 56.2, "young_modulus_GPa": 147, "poisson_ratio": 0.31, "elastically_stable": true, "elastic_constants_GPa": {"C11": 208, "C12": 109, "C13": 65.1, "C22": 201, "C23": 67.3, "C33": 274, "C44": 35.8, "C55": 55.2, "C66": 58.8}, "density_g_per_cm3": 7.08, "hydrostatic_bulk_modulus_GPa": 129, "bulk_modulus_bounds_GPa": [129, 130], "shear_modulus_bounds_GPa": [53.1, 59.4], "universal_anisotropy_index": 0.59, "bulk_over_shear_modulus": 2.3, "young_moduli_along_x_y_z_GPa": [146, 139, 246], "linear_compressibilities_along_x_y_z_per_TPa": [2.61, 2.77, 2.35], "longitudinal_sound_speed_km_per_s": 5.37, "transverse_sound_speed_km_per_s": 2.82, "mean_sound_speed_km_per_s": 3.15, "debye_temperature_K": 368, "minimum_lattice_thermal_conductivity_W_per_m_K": 0.94}, "structure": {"cell": {"a": 3.684, "b": 15.705, "c": 5.734}, "sites": [["Cu", "4a", 0, 0.0501, 0], ["Pt", "4a", 0, 0.3177, 0.017], ["P", "4a", 0, 0.2685, 0.4093], ["S", "4a", 0, 0.0846, 0.621], ["S", "4a", 0, 0.3784, 0.628]], "relaxed_in": "r²SCAN", "starting_structure": "a calculated one, made by putting other elements into a structure from the Materials Project or the Crystallography Open Database and relaxing it with the learned potential PET-OMat"}, "ground_state": {"method": "r²SCAN", "program": "dft", "energy_above_hull_meV_per_atom": 0, "magnetic_order": "none"}, "run_times": {"this_property": ["r²SCAN relaxation in a fixed cell for the elastic constants, 7 runs (10 atoms, 3,888 k-points): from 3.1 min (3 steps) to 15 min (6 steps) on 16 vCPUs (AMD EPYC), summing to 72 min.", "r²SCAN single point for the elastic constants (10 atoms, 3,888 k-points): 49 s on 16 vCPUs (AMD EPYC).", "Together these used 19 vCPU-hours."]}}